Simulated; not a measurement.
{"conductor": "Cu (fcc)", "space_group": "Fm-3m (225)", "shape": "a free-standing (100) film", "atoms_in_the_bare_cut's_repeat": "Cu13", "nominal_thickness_nm_at_r²SCAN's_lattice": 2.32, "series": ["The (100) films of Cu (fcc)"], "about": "The ballistic conductance counts the channels that are open along the current, with the atoms at rest. It's the most that this perfect periodic structure could pass, with ideal contacts, and isn't a resistivity: a real line conducts far less once it's longer than a mean free path, and roughness can scatter its surface's states most.", "method": "Plane-wave PAW DFT in VASP, in r²SCAN, PBEsol and RPBE, at 450 eV, with the datasets Cu, about 15 Å of vacuum and no dipole correction. The structure is r²SCAN's, and in PBEsol and RPBE it's scaled evenly to that method's own bulk volume, without being relaxed again. The self-consistent run, which gives the work function, has a Gaussian smearing of 0.06 eV, and k-points that span 96 Å or more. In its fixed potential we took the bands and their slopes at 1387 k-points in r²SCAN, on a mesh that is 3 times as fine near the Fermi level. Our own script then continued each level linearly across its cell of that mesh, found the chemical potential at 300 K, and averaged the number of open channels over the electrons' energies. The bulk's values are calculated likewise, along the same direction. The nominal thickness is that of a layer that holds the conductor's atoms at the bulk's mean volume for an atom. The excess energy is at 0 K, over as much of the bulk crystal as its atoms make. 1 fΩ m² is 10⁻¹⁵ Ω m², and one quantum is 77.5 µS.", "structure_found_by": "It's a flat cut through the crystal. It keeps r²SCAN's bulk lattice along its plane, in the shortest repeat. PBEsol relaxed all its atoms, both as cut and from a shaken start with no symmetry. The shaken one ended no lower, to within 6 meV, so r²SCAN then relaxed the other. Longer repeats and other packings weren't searched, so it needn't be the lowest form, and a real film might reconstruct or break up. r²SCAN's relaxation has 0.1 eV of smearing, and k-points that span 40 Å or more. With those it also tried a start with parallel moments and one with mixed signs. No moment of 0.1 μB stayed that lowers the cell by 3 meV, so the final runs start with no spin.", "tests": "Our sums gave free electrons' exact conductance within 1% in one, two and three dimensions, but they can miscount at a node or a small gap, usually upwards, unless the mesh there is very fine. Several metals' bulk conductances are within about 1% of those that a second code, our DFT code, gave by another method, and CoSi's and CuAl2's within 3%. A finer mesh moved most tested bulks' by at most about 1%. In seven films, of Cu, Ru, Mo, NiAl, MoP, CoSi and NbAs, a cutoff of 600 eV, 5 Å more vacuum, denser k-points or a finer mesh for the bands moved r²SCAN's conductance by at most 1.1%, its excess energy by 0.4% and its work function by 0.03 eV (0.7%). ", "lab_check": "The conductance hasn't been checked against measurements. The work functions missed our check, on 24 clean faces of ten elements, in films of 1.5 nm or more, against Derry, Kern and Worth's recommended values (as arXiv:1902.07811 quotes them). On average r²SCAN's were 0.28 eV (5.9%) off, PBEsol's 0.20 eV (4.2%) and RPBE's 0.41 eV (8.7%), mostly too low, where our mark was 5%. Their changes between faces were 38 to 43% off, against a mark of 35%, though about 89% had the right sign.", "results": {"r²SCAN": {"ballistic_conductance_along": {"[011]": {"in_quanta_of_2e2_over_h_per_nm_of_width": 34.3, "per_area_of_the_cross_section_per_fOhm_m2": 1.14, "the_bulk's_per_fOhm_m2": 1.17, "over_the_bulk's": 0.973, "quanta_with_the_chemical_potential_shifted_by_eV": {"-0.2": 33.1, "-0.1": 33.6, "+0.1": 34.9, "+0.2": 35.2}, "conductivity_over_the_bulk's_if_all_states_had_one_lifetime": 0.921}, "[001]": {"in_quanta_of_2e2_over_h_per_nm_of_width": 31.6, "per_area_of_the_cross_section_per_fOhm_m2": 1.05, "the_bulk's_per_fOhm_m2": 1.11, "over_the_bulk's": 0.952, "quanta_with_the_chemical_potential_shifted_by_eV": {"-0.2": 30.1, "-0.1": 30.7, "+0.1": 32.2, "+0.2": 32.7}, "conductivity_over_the_bulk's_if_all_states_had_one_lifetime": 0.921}}, "density_of_states_at_the_chemical_potential_per_eV_and_atom_of_the_conductor": 0.282, "the_bulk's_density_of_states": 0.282, "work_function_eV": 4.53, "excess_energy_eV_per_atom": 0.105, "excess_energy_per_nominal_surface_J_m2": 1.7}, "PBEsol": {"lengths_scaled_by": 0.9966, "ballistic_conductance_along": {"[011]": {"in_quanta_of_2e2_over_h_per_nm_of_width": 34.3, "per_area_of_the_cross_section_per_fOhm_m2": 1.15, "the_bulk's_per_fOhm_m2": 1.18, "over_the_bulk's": 0.97, "quanta_with_the_chemical_potential_shifted_by_eV": {"-0.2": 33.2, "-0.1": 33.5, "+0.1": 35.0, "+0.2": 35.6}, "conductivity_over_the_bulk's_if_all_states_had_one_lifetime": 0.917}, "[001]": {"in_quanta_of_2e2_over_h_per_nm_of_width": 31.7, "per_area_of_the_cross_section_per_fOhm_m2": 1.06, "the_bulk's_per_fOhm_m2": 1.12, "over_the_bulk's": 0.948, "quanta_with_the_chemical_potential_shifted_by_eV": {"-0.2": 30.2, "-0.1": 30.7, "+0.1": 32.4, "+0.2": 33.0}, "conductivity_over_the_bulk's_if_all_states_had_one_lifetime": 0.917}}, "density_of_states_at_the_chemical_potential_per_eV_and_atom_of_the_conductor": 0.295, "the_bulk's_density_of_states": 0.295, "work_function_eV": 4.63, "excess_energy_eV_per_atom": 0.108, "excess_energy_per_nominal_surface_J_m2": 1.78}, "RPBE": {"lengths_scaled_by": 1.0272, "ballistic_conductance_along": {"[011]": {"in_quanta_of_2e2_over_h_per_nm_of_width": 33.6, "per_area_of_the_cross_section_per_fOhm_m2": 1.09, "the_bulk's_per_fOhm_m2": 1.12, "over_the_bulk's": 0.975, "quanta_with_the_chemical_potential_shifted_by_eV": {"-0.2": 32.8, "-0.1": 32.9, "+0.1": 34.2, "+0.2": 34.5}, "conductivity_over_the_bulk's_if_all_states_had_one_lifetime": 0.931}, "[001]": {"in_quanta_of_2e2_over_h_per_nm_of_width": 30.9, "per_area_of_the_cross_section_per_fOhm_m2": 1.0, "the_bulk's_per_fOhm_m2": 1.05, "over_the_bulk's": 0.955, "quanta_with_the_chemical_potential_shifted_by_eV": {"-0.2": 29.7, "-0.1": 30.0, "+0.1": 31.7, "+0.2": 32.0}, "conductivity_over_the_bulk's_if_all_states_had_one_lifetime": 0.931}}, "density_of_states_at_the_chemical_potential_per_eV_and_atom_of_the_conductor": 0.31, "the_bulk's_density_of_states": 0.309, "work_function_eV": 4.31, "excess_energy_eV_per_atom": 0.079, "excess_energy_per_nominal_surface_J_m2": 1.22}}, "agreement_on_the_conductance_per_area": {"[011]": {"range_across_methods_as_percent_of_their_mean": 5, "it_is": "within 3% of the bulk's in at least one method"}, "[001]": {"range_across_methods_as_percent_of_their_mean": 5, "it_is": "below the bulk's in every method"}}, "inside_the_film": {"about": "In r²SCAN. The shares of the conductance along [011] weigh each state by its projections on the atoms' spheres, which favour d orbitals.", "layers": 13, "spacings_of_the_top_layers_in_the_bulk_and_here_A": [[1.788, 1.735], [1.788, 1.798], [1.788, 1.793]], "percent_of_the_conductance_by_layer_from_the_top": [["Cu", 7.0], ["Cu", 7.5], ["Cu", 7.8], ["Cu", 8.0], ["Cu", 7.9], ["Cu", 7.9], ["Cu", 7.9], ["Cu", 7.9], ["Cu", 7.9], ["Cu", 8.0], ["Cu", 7.8], ["Cu", 7.5], ["Cu", 7.0]]}, "structure_in_r²SCAN": {"repeat_A": [[2.5284, 0.0, 0.0], [0.0, 2.5284, 0.0]], "currents'_directions": {"[011]": [1.0, 0.0, 0.0], "[001]": [0.707, 0.707, 0.0]}, "atoms_A": [["Cu", 0.0, 0.0, 7.568], ["Cu", 1.264, 1.264, 9.303], ["Cu", 0.0, 0.0, 11.101], ["Cu", 1.264, 1.264, 12.894], ["Cu", 0.0, 0.0, 14.681], ["Cu", 1.264, 1.264, 16.467], ["Cu", 0.0, 0.0, 18.25], ["Cu", 1.264, 1.264, 20.033], ["Cu", 0.0, 0.0, 21.819], ["Cu", 1.264, 1.264, 23.606], ["Cu", 0.0, 0.0, 25.399], ["Cu", 1.264, 1.264, 27.197], ["Cu", 0.0, 0.0, 28.932]]}, "run_times": ["r²SCAN relaxation of a bulk crystal, in VASP (1 atoms): 18 s on 16 vCPUs (AMD EPYC).", "r²SCAN bands of a bulk crystal, in VASP (1 atoms): 175 s on 16 vCPUs (AMD EPYC).", "PBEsol relaxation of a bulk crystal, in VASP, 2 runs (1 atoms): 5 to 10 s each on 16 vCPUs (AMD EPYC).", "PBEsol bands of a bulk crystal, in VASP (1 atoms): 83 s on 16 vCPUs (AMD EPYC).", "RPBE relaxation of a bulk crystal, in VASP, 2 runs (1 atoms): 6 to 14 s each on 16 vCPUs (AMD EPYC).", "RPBE bands of a bulk crystal, in VASP (1 atoms): 78 s on 16 vCPUs (AMD EPYC).", "PBEsol relaxation of a film, in VASP, 2 runs (13 atoms): 271 to 1,217 s each on 16 vCPUs (AMD EPYC).", "r²SCAN relaxation of a film, in VASP (13 atoms): 502 s on 16 vCPUs (AMD EPYC).", "r²SCAN single point of a film, in VASP, 2 runs (13 atoms): 518 to 533 s each on 16 vCPUs (AMD EPYC, Intel Xeon).", "r²SCAN bands of a film, in VASP (13 atoms): 5,390 s on 16 vCPUs (AMD EPYC).", "r²SCAN single point of a bulk crystal, in VASP (1 atoms): 98 s on 16 vCPUs (AMD EPYC).", "PBEsol bands of a film, in VASP (13 atoms): 2,847 s on 16 vCPUs (Intel Xeon).", "PBEsol single point of a bulk crystal, in VASP (1 atoms): 50 s on 16 vCPUs (AMD EPYC).", "RPBE bands of a film, in VASP (13 atoms): 3,212 s on 16 vCPUs (Intel Xeon).", "RPBE single point of a bulk crystal, in VASP (1 atoms): 128 s on 16 vCPUs (AMD EPYC)."]}